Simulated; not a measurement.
{"series": "on bare Ir(111): Ti(NMe₂)₄ loses one NMe₂ after another, the first as it arrives from the gas", "what_changes": "the number of ligands already lost", "about": "These values are gathered from the members' own records, and the series may have further members that aren't given here. A pair of members is compared in the methods that have both. The methods disagree on it if two put it in opposite orders, each by more than any stated margin, and it's otherwise too close to tell if one is within that margin. Signs are counted likewise. A percentage is null where the mean size is within the margin. Agreement between methods doesn't show that they're right.", "quantities": [{"quantity": "the barrier from the lowest earlier minimum on the surface to the saddle, in eV", "methods_and_checks": [{"for": ["0"], "about": "Plane-wave PAW DFT on slabs in the DFT code, with no zero-point terms. A learned potential proposed the structures, r²SCAN+rVV10 converged them, and any other method is a single point on those. This sort of step missed our check against measurements. Against 10 barriers from the gas to the dissociation of H₂, CH₄ and NH₃ on elemental metals, derived from experiments, r²SCAN+rVV10 was off by 0.34 eV on average (55% of their mean size), and too low in 9. Of 24 differences over 0.3 eV between those cases, r²SCAN+rVV10 had the right sign in 24, and was off by 0.26 eV (35%) on average. Most of the references are for a rigid face, where ours relaxes. That of H₂ on Ru is on the way in from the gas, where ours is a later saddle. No precursor was checked. RPBE has no dispersion term, so can put a state that dispersion binds, as it does a large adsorbed molecule, far too high. The methods' agreement is therefore also counted without it."}, {"for": ["1"], "about": "Plane-wave PAW DFT on slabs in the DFT code, with no zero-point terms. A learned potential proposed the structures, r²SCAN+rVV10 converged them, and any other method is a single point on those. This sort of step hasn't been checked against measurements. Where 17 of our saddles' energies from the gas were set against experiments, mostly for small molecules on silicon and metals, r²SCAN+rVV10 was off by 0.38 eV on average (70% of their mean size), and too low in 16. On the same structures the error was 0.30 eV (55%) in rev-vdW-DF2, 0.28 eV (51%) in RPBE. RPBE has no dispersion term, so can put a state that dispersion binds, as it does a large adsorbed molecule, far too high. The methods' agreement is therefore also counted without it."}], "members": [{"member": "0", "note": "Its own record lists a doubt. Its saddle is very loose, or another motion's.", "r²SCAN+rVV10": 0.77, "rev-vdW-DF2": 0.62, "RPBE": 0.22}, {"member": "1", "r²SCAN+rVV10": 1.07, "rev-vdW-DF2": 0.96, "RPBE": 0.81}], "agreement": {"margin": 0.03, "all methods but RPBE": {"on_each_member's_sign": {"agree": 2, "disagree": 0}, "on_each_pair's_order": {"agree": 1, "disagree": 0}}, "all methods": {"on_each_member's_sign": {"agree": 2, "disagree": 0}, "on_each_pair's_order": {"agree": 1, "disagree": 0}}, "rev-vdW-DF2 against r²SCAN+rVV10": {"on_each_member's_sign": {"agree": 2, "disagree": 0}, "on_each_pair's_order": {"agree": 1, "disagree": 0}, "mean_difference": -0.13, "mean_absolute_difference_as_percent_of_the_mean_size": 14.1, "mean_absolute_difference_in_changes_between_members_as_percent_of_their_mean_size": 13.3}, "RPBE against r²SCAN+rVV10": {"on_each_member's_sign": {"agree": 2, "disagree": 0}, "on_each_pair's_order": {"agree": 1, "disagree": 0}, "mean_difference": -0.405, "mean_absolute_difference_as_percent_of_the_mean_size": 44.0, "mean_absolute_difference_in_changes_between_members_as_percent_of_their_mean_size": 96.7}}}, {"quantity": "the largest rise on the whole way from the reactants to the products, any desorption included, in eV", "methods_and_checks": [{"for": ["0"], "about": "Plane-wave PAW DFT on slabs in the DFT code, with no zero-point terms. A learned potential proposed the structures, r²SCAN+rVV10 converged them, and any other method is a single point on those. This sort of step missed our check against measurements. Against 10 barriers from the gas to the dissociation of H₂, CH₄ and NH₃ on elemental metals, derived from experiments, r²SCAN+rVV10 was off by 0.34 eV on average (55% of their mean size), and too low in 9. Of 24 differences over 0.3 eV between those cases, r²SCAN+rVV10 had the right sign in 24, and was off by 0.26 eV (35%) on average. Most of the references are for a rigid face, where ours relaxes. That of H₂ on Ru is on the way in from the gas, where ours is a later saddle. No precursor was checked. RPBE has no dispersion term, so can put a state that dispersion binds, as it does a large adsorbed molecule, far too high. The methods' agreement is therefore also counted without it."}, {"for": ["1"], "about": "Plane-wave PAW DFT on slabs in the DFT code, with no zero-point terms. A learned potential proposed the structures, r²SCAN+rVV10 converged them, and any other method is a single point on those. This sort of step hasn't been checked against measurements. Where 17 of our saddles' energies from the gas were set against experiments, mostly for small molecules on silicon and metals, r²SCAN+rVV10 was off by 0.38 eV on average (70% of their mean size), and too low in 16. On the same structures the error was 0.30 eV (55%) in rev-vdW-DF2, 0.28 eV (51%) in RPBE. RPBE has no dispersion term, so can put a state that dispersion binds, as it does a large adsorbed molecule, far too high. The methods' agreement is therefore also counted without it."}], "members": [{"member": "0", "note": "Its own record lists a doubt. Its saddle is very loose, or another motion's.", "r²SCAN+rVV10": 0.77, "rev-vdW-DF2": 0.62, "RPBE": 0.93}, {"member": "1", "r²SCAN+rVV10": 1.07, "rev-vdW-DF2": 0.96, "RPBE": 0.81}], "agreement": {"margin": 0.03, "all methods but RPBE": {"on_each_member's_sign": {"agree": 2, "disagree": 0}, "on_each_pair's_order": {"agree": 1, "disagree": 0}}, "all methods": {"on_each_member's_sign": {"agree": 2, "disagree": 0}, "on_each_pair's_order": {"agree": 0, "disagree": 1}}, "rev-vdW-DF2 against r²SCAN+rVV10": {"on_each_member's_sign": {"agree": 2, "disagree": 0}, "on_each_pair's_order": {"agree": 1, "disagree": 0}, "mean_difference": -0.13, "mean_absolute_difference_as_percent_of_the_mean_size": 14.1, "mean_absolute_difference_in_changes_between_members_as_percent_of_their_mean_size": 13.3}, "RPBE against r²SCAN+rVV10": {"on_each_member's_sign": {"agree": 2, "disagree": 0}, "on_each_pair's_order": {"agree": 0, "disagree": 1}, "mean_difference": -0.05, "mean_absolute_difference_as_percent_of_the_mean_size": 22.8, "mean_absolute_difference_in_changes_between_members_as_percent_of_their_mean_size": 140.0}}}, {"quantity": "the reaction energy, in eV", "methods_and_checks": [{"for": ["0"], "about": "Plane-wave PAW DFT on slabs in the DFT code, with no zero-point terms. A learned potential proposed the structures, r²SCAN+rVV10 converged them, and any other method is a single point on those. This sort of step missed our check against measurements. Against 10 barriers from the gas to the dissociation of H₂, CH₄ and NH₃ on elemental metals, derived from experiments, r²SCAN+rVV10 was off by 0.34 eV on average (55% of their mean size), and too low in 9. Of 24 differences over 0.3 eV between those cases, r²SCAN+rVV10 had the right sign in 24, and was off by 0.26 eV (35%) on average. Most of the references are for a rigid face, where ours relaxes. That of H₂ on Ru is on the way in from the gas, where ours is a later saddle. No precursor was checked. RPBE has no dispersion term, so can put a state that dispersion binds, as it does a large adsorbed molecule, far too high. The methods' agreement is therefore also counted without it."}, {"for": ["1"], "about": "Plane-wave PAW DFT on slabs in the DFT code, with no zero-point terms. A learned potential proposed the structures, r²SCAN+rVV10 converged them, and any other method is a single point on those. This sort of step hasn't been checked against measurements. Where 17 of our saddles' energies from the gas were set against experiments, mostly for small molecules on silicon and metals, r²SCAN+rVV10 was off by 0.38 eV on average (70% of their mean size), and too low in 16. On the same structures the error was 0.30 eV (55%) in rev-vdW-DF2, 0.28 eV (51%) in RPBE. RPBE has no dispersion term, so can put a state that dispersion binds, as it does a large adsorbed molecule, far too high. The methods' agreement is therefore also counted without it."}], "members": [{"member": "0", "note": "Its own record lists a doubt.", "r²SCAN+rVV10": -3.97, "rev-vdW-DF2": -3.12, "RPBE": 0.51}, {"member": "1", "r²SCAN+rVV10": 0.4, "rev-vdW-DF2": 0.36, "RPBE": 0.16}], "agreement": {"margin": 0.03, "all methods but RPBE": {"on_each_member's_sign": {"agree": 2, "disagree": 0}, "on_each_pair's_order": {"agree": 1, "disagree": 0}}, "all methods": {"on_each_member's_sign": {"agree": 1, "disagree": 1}, "on_each_pair's_order": {"agree": 0, "disagree": 1}}, "rev-vdW-DF2 against r²SCAN+rVV10": {"on_each_member's_sign": {"agree": 2, "disagree": 0}, "on_each_pair's_order": {"agree": 1, "disagree": 0}, "mean_difference": 0.405, "mean_absolute_difference_as_percent_of_the_mean_size": 20.4, "mean_absolute_difference_in_changes_between_members_as_percent_of_their_mean_size": 20.4}, "RPBE against r²SCAN+rVV10": {"on_each_member's_sign": {"agree": 1, "disagree": 1}, "on_each_pair's_order": {"agree": 0, "disagree": 1}, "mean_difference": 2.12, "mean_absolute_difference_as_percent_of_the_mean_size": 108.0, "mean_absolute_difference_in_changes_between_members_as_percent_of_their_mean_size": 108.0}}}]}